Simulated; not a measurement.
{"formula": "Ag2MgSbSe4", "space_group": "I-4", "property": "Bader charges", "method": {"name": "r²SCAN+rVV10, with Bader's analysis of the density", "program": "our DFT code", "known_error": "In our tests on over 100 crystals, our DFT code's and VASP's mean charges of an element differed by 0.01 e in the median, and by about 0.3 e at most, in perchlorates, where our DFT code's match a calculation with all the electrons."}, "notes": ["A Bader charge is not an oxidation state: in a salt it's usually smaller, and in an alloy it also counts how the atoms share the space.", "Our own script averages the atoms' charges, and gives any maximum of the density on a bond between two like atoms of a non-metal or metalloid to those atoms.", "Electrons between the atoms, as in an electride, count as an atom's unless the density has a maximum there.", "The values leave out spin–orbit coupling."], "caution": "The crystal's structure or ground state is in some doubt; see the notes after the results.", "values": {"mean_charges_e": {"Ag": 0.33, "Mg": 1.64, "Sb": 1.05, "Se": -0.84}, "mean_basin_volumes_Å3": {"Ag": 23.8, "Mg": 7.0, "Sb": 26.3, "Se": 35.1}}, "structure": {"cell": {"a": 6.13, "c": 11.778}, "sites": [["Ag", "2a", 0, 0, 0], ["Ag", "2c", 0, 0.5, 0.25], ["Mg", "2b", 0, 0, 0.5], ["Sb", "2d", 0, 0.5, 0.75], ["Se", "8g", 0.244, 0.2475, 0.3778]], "relaxed_in": "r²SCAN+rVV10", "starting_structure": "a calculated one from the Alexandria database"}, "ground_state": {"method": "r²SCAN+rVV10", "program": "our DFT code", "energy_above_hull_meV_per_atom": 123, "magnetic_order": "ferromagnetic", "kind_of_order_is_decided_in_this_method": false}, "notes_on_the_results": {"notes": ["The remaining notes are on the crystal's structure and ground state.", "The magnetic order is undecided, since no order with opposed spins was tried. DFT often gives a metal weak moments that the real one lacks, so this one's may not be real."]}, "run_times": {"this_property": ["Our DFT code, r²SCAN+rVV10 single point with Bader charges (8 atoms, 432 k-points, spin-polarised): 69 s on 16 vCPUs (Intel Xeon)."]}}